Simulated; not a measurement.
{"formula": "Cu2SnS3", "space_group": "Cmc2_1", "property": "orbital make-up of the electronic states", "method": {"name": "r²SCAN, with Löwdin's projections of the states", "program": "our DFT code", "known_error": "In our tests on 61 crystals, our DFT code and VASP agreed within 0.05 eV on a centre and 1 point on a share nine times in ten, but another choice of orbitals often changes a share by 10 to 60% of itself, and typically moves a centre by 0.1 eV, or by 0.3 for an early metal's d and 0.7 for a metal's p."}, "notes": ["Our DFT code projects the states on free atoms' orbitals, made orthogonal by Löwdin's method, and our own script averages over energy, so counts and shares are approximate.", "A shell's centre is the mean energy of the middle 80% of its filled states, over all its element's atoms, and its marks are the means around their 10% and 90% points. Its count includes its share of the bonds, so a formally empty shell has one too.", "Energies are from the Fermi level, and states are counted down to −12 eV, or −17 for Sn 5s, Sn 5p and S 3p. A shell may have gaps between its marks, so its centre is a mean and needn't be a level. Weight in a distant band can pull a mark far out, and the centre too.", "Densities of states are of both spins, and are converged to about 5%, except beside narrow peaks and in dips. Those at the Fermi level are averaged over about 0.1 eV, so beside a steep edge they take in its tail.", "The rest of the states lies in shells that aren't named, such as most elements' outer s, or in no orbital, as between the atoms. Most metals' empty p shells aren't projected on, so their neighbours' counts and shares take in part of that weight.", "These states are calculated without spin–orbit coupling, which would split Sn 5p.", "The remaining notes are on the crystal's structure and ground state.", "r²SCAN puts Cu's and Ag's filled d levels too high, so such a compound's gap is typically 0.6 to 1.1 eV too narrow, and can close."], "structure": {"cell": {"a": 11.439, "b": 6.619, "c": 6.339}, "sites": [["Cu", "8b", 0.1693, 0.1645, 0], ["Sn", "4a", 0, 0.3158, 0.4817], ["S", "4a", 0, 0.3175, 0.8789], ["S", "8b", 0.1766, 0.1564, 0.3612]], "relaxed_in": "r²SCAN", "starting_structure": "a calculated one from the Alexandria database"}, "values": {"filled_shells": {"Cu 3d": {"electrons_per_atom": 9.7, "centre_eV": -2.16, "lower_mark_eV": -4.3, "upper_mark_eV": -1.0}, "Sn 5s": {"electrons_per_atom": 1.3, "centre_eV": -9.13, "lower_mark_eV": -15.0, "upper_mark_eV": -3.9}, "Sn 5p": {"electrons_per_atom": 1.9, "centre_eV": null, "lower_mark_eV": null, "upper_mark_eV": -1.9}, "S 3p": {"electrons_per_atom": 4.8, "centre_eV": -4.48, "lower_mark_eV": -6.7, "upper_mark_eV": -1.2}}, "states_at_the_fermi_level_per_eV_per_atom": 0.003, "mean_states_per_eV_per_atom_in_ranges_from_the_fermi_level": {"−1.5 to 0 eV": 0.76, "−0.3 to 0 eV": 0.18, "0 to 0.3 eV": 0.002, "0 to 1.5 eV": 0.22}, "shares_at_the_fermi_level_percent": {"Cu 3d": 47, "S 3p": 47, "Sn 5p": 2, "Sn 5s": 1, "the rest": 3}, "states_at_the_fermi_level_per_eV_per_atom_of_its_element": {"Cu 3d": 0.005, "Sn 5s": 0.0, "Sn 5p": 0.0, "S 3p": 0.003}}, "ground_state": {"method": "r²SCAN", "program": "our DFT code", "energy_above_hull_meV_per_atom": 30, "magnetic_order": "none"}, "notes_on_the_results": {"notes": ["Part of Sn 5p lies far down, among the s bands, which pull its lower mark down to −14.4 eV, and can pull its centre too, which comes out at −6.80 eV, so neither is given as a value.", "Within 1.5 eV of the Fermi level the density of states, per eV and atom and averaged over about 0.1 eV, is highest (1.63) at the lower end of that range. Within 1.5 eV of the Fermi level it is lowest (0.000) at the upper end of that range.", "The remaining notes are on the crystal's structure and ground state.", "Another structure of this formula, a measured one (COD 7246217) in space group Cc, lies 10 meV per atom below the crystal."]}, "run_times": {"this_property": ["Our DFT code, r²SCAN single point with density of states (12 atoms, 6×6×6 k-mesh, 1,584-point k-mesh for the density of states): 61 s on 16 vCPUs (AMD EPYC)."]}}